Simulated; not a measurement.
{"formula": "CsCO", "space_group": "I4/mmm", "property": "refractive index and optical absorption", "method": {"name": "r²SCAN by independent particles, moved to HSE06's gap, without excitons, local fields, phonons or spin–orbit coupling", "program": "dft", "known_error": "In our tests on 54 crystals with direct gaps over 1.2 eV, it missed the refractive index measured below the gap by 3% on average, while Abbe numbers were about a quarter too high, and absorption near the edge was often only half the measured."}, "notes": ["Local fields, which are strong in a molecule or a molecular ion, would lower the index most along its bonds, and can halve the birefringence, though they hardly changed a carbonate's.", "The onsets share the error of HSE06's gap. In our tests on 150 semiconductors to which it gave 1 to 4 eV, HSE06 missed the measured gap by 0.3 eV on average, and was up to about 1 eV too narrow in ionic ones.", "The remaining notes are on the crystal's structure and ground state.", "The gap in r²SCAN is typically 20 to 30% too narrow, by our tests."], "values": {"refractive_index_at_long_wavelengths": 1.78, "electronic_permittivity": 3.18, "refractive_index_at_589_nm": 1.83, "refractive_index_at_589_nm_by_polarisation": {"across c": 1.71, "along c": 2.04}, "birefringence_at_long_wavelengths": 0.308, "birefringence_at_589_nm": 0.335, "abbe_number": 24, "onset_of_direct_absorption_at_1_per_μm_eV": 4.42, "onset_above_band_gap_eV": 0.76, "onset_of_direct_absorption_at_10_per_μm_eV": 4.51, "direct_absorption_at_589_nm_per_μm": 0, "efficiency_of_an_ideal_solar_cell_0.5_μm_thick_by_direct_absorption_percent": 0.1}, "structure": {"cell": {"a": 4.371, "c": 13.509}, "sites": [["Cs", "4e", 0, 0, 0.1383], ["C", "4e", 0, 0, 0.4543], ["O", "4e", 0, 0, 0.3586]], "relaxed_in": "r²SCAN", "starting_structure": "a calculated one from the Materials Cloud three-dimensional crystals database, as copied in the data set Massive Atomic Diversity"}, "ground_state": {"method": "r²SCAN", "program": "dft", "energy_above_hull_meV_per_atom": 338, "magnetic_order": "none"}, "notes_on_the_results": {"notes": ["Every transition is moved up by 0.68 eV, which makes the least direct gap 3.68 eV, as in HSE06. That is also its band gap, to within 0.02 eV.", "The transition across r²SCAN's least direct gap, at Γ, is weak: its Kane energy 2|p|²/m is 0.04 eV, as a mean over polarisations (0.07 across c and 0.00 along c). That is summed over the 2 transitions within about 0.03 eV of the lowest. The first transition at that point whose mean Kane energy is 1 eV or more lies 2.74 eV higher.", "Direct absorption that is under 1 per μm, but can still matter in a thick piece, begins at the least direct gap of 3.68 eV.", "Some polarisation reaches 1 per μm at 4.41 eV, and at 4.66 eV all of them do, a spread of 0.25 eV. By axis, it is first reached at 4.41 eV across c and 4.66 eV along c.", "Up to 11 eV, the mean ε₂, smoothed by 0.1 eV, has peaks of 4.5 at 5.3 eV, 2.7 at 6.6 eV, 3.7 at 8.1 eV and 1.9 at 10.3 eV."]}, "run_times": {"this_property": ["HSE06 single point with band energies (6 atoms, 64 k-points, bands at 2 k-points): 9 s on 16 vCPUs (AMD EPYC).", "r²SCAN single point with independent-particle optics (6 atoms, 147 k-points, 45 bands, k·p interpolation between the k-points): 13 s on 4 vCPUs (AMD EPYC).", "r²SCAN single point with independent-particle optics (6 atoms, 147 k-points, 1 k-point for the optics, 12 empty bands): 5 s on 4 vCPUs (AMD EPYC).", "Together these used 3.6 vCPU-minutes."]}}